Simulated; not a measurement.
{"formula": "Ba2Au4SnGe3", "space_group": "P-4m2", "property": "optical response and colour of a metal", "method": {"name": "r²SCAN", "program": "dft", "known_error": "In our tests on 21 metals, its reflectance near 633 nm missed the measured one by 4 percentage points in the median, but by 19 to 28 in copper, TiN and AuAl₂, and in an earlier test by 38 in VN."}, "notes": ["The spectrum is that of independent particles, without local fields or spin–orbit coupling. The free electrons' damping isn't calculated, but taken as 0.1 eV. The transitions between bands are smeared by 0.1 eV, and their lifetimes, which would smooth peaks and dips, are left out.", "A reflectance is a flat surface's at normal incidence, and the colour is that of its mirror reflection in daylight. They and ε are means over polarisations. The film is free-standing and has that mean ε, and the sunlight is AM1.5G. The sphere is far smaller than the wavelength, and a value for a range is a mean over photon energy.", "r²SCAN puts the filled d bands of Au too high, so any transitions from them begin too low, in a true metal by some tenths of an eV.", "The lowest plasmon is taken as the first energy at which ε₁ rises through zero with an ε₂ under 2, or under 5 if that zero is sharp. The strongest peak of energy loss can lie far higher. Over 8 eV ε₁ often grazes zero, so the plasmon can be many eV wide, and another zero could have counted. Its energy hasn't been tested against measurement."], "structure": {"cell": {"a": 4.657, "c": 10.897}, "sites": [["Ba", "2g", 0, 0.5, 0.2409], ["Au", "1a", 0, 0, 0], ["Au", "1b", 0.5, 0.5, 0], ["Au", "2g", 0, 0.5, 0.6382], ["Sn", "1c", 0.5, 0.5, 0.5], ["Ge", "1d", 0, 0, 0.5], ["Ge", "2g", 0, 0.5, 0.8782]], "relaxed_in": "r²SCAN", "starting_structure": "a calculated one from the Alexandria database"}, "values": {"unscreened_plasma_energy_of_free_electrons_eV": 4.64, "least_unscreened_plasma_energy_over_polarisations_eV": 3.55, "polarisation_of_plasmon_and_onset": "across c", "lowest_plasmon_eV": 11.7, "interband_onset_eV": null, "reflectance_percent": {"450 nm": 48, "550 nm": 47, "633 nm": 50, "650 nm": 53}, "permittivity_at_633_nm": {"ε1": -3.2, "ε2": 12}, "interband_ε2": {"0.5 eV": 69, "0.75 eV": 29, "1 eV": 22, "1.25 eV": 20, "1.5 eV": 19, "2 eV": 11, "3 eV": 11, "5 eV": 7.0}, "plasmonic_quality_−ε1/ε2_at_633_nm": 0.27, "colour_CIELAB": {"L*": 74, "a*": 1, "b*": 0, "C*": 1}, "sunlight_absorbed_by_an_opaque_piece_percent": 40, "daylight_through_a_10_nm_film_percent": 34, "width_of_hyperbolic_range_eV": 0.0, "absorption_of_a_small_sphere_in_water_um2_per_um3": {"400 to 700 nm": 21, "700 to 1350 nm": 6.9}, "mean_interband_ε2_from_800_to_2500_nm": 27}, "ground_state": {"method": "r²SCAN", "program": "dft", "energy_above_hull_meV_per_atom": 15, "magnetic_order": "none"}, "notes_on_the_results": {"notes": ["The free electrons' plasma energy is 4.64 eV (5.1 across c and 3.6 along c). The plasmon is given for light polarised across c, where the crystal conducts best. That polarisation's ε₁ first rises through zero at 4.54 eV, but with an ε₂ of 5.8 that is too damped to count as a plasmon. The lowest zero that is sharp, or has little loss, is the plasmon at 11.70 eV.", "For light polarised across c, the ε₂ of the transitions between bands is already over 1 at 0.3 eV, the lowest energy that is looked at, so no onset is given. A clear window, in which it stays under 1 just above the plasmon, is looked for only where the plasmon lies under 5 eV.", "At 633 nm, by axis, ε is −4.0 + 13i across c and −1.5 + 8.4i along c. Depending on the polarisation, it reflects 54% across c and 43% along c, a contrast of 11 points.", "The absorption of a small sphere of it in water has no strong, clear peak between 0.5 and 5 eV, but rises to 61 μm² per μm³ by 5 eV. The sphere's plasmon needs ε₁ near −3.5 and a small ε₂.", "From 2.04 eV to 3.14 eV, ε₁ is negative for one polarisation and positive for another, and that is the widest of several such stretches. But to count as hyperbolic it has to be larger in size than ε₂ in both, and no such range is 0.05 eV wide. Within that stretch it comes nearest at 2.57 eV, where ε is −3.0 + 13i across c and 3.0 + 12i along c."]}, "run_times": {"this_property": ["r²SCAN single point with independent-particle optics (10 atoms, 256 k-points, 128-point k-mesh for the optics, 155 bands, k·p interpolation between the k-points): 1.8 min on 4 vCPUs (AMD EPYC)."]}}